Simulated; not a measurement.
{"formula": "Hg(PF6)Br", "space_group": "P1", "property": "band gap", "method": {"name": "HSE06, without phonons or spin–orbit coupling, but for the values that name the coupling", "program": "dft", "known_error": "In our tests on 150 semiconductors to which it gave 1 to 4 eV, HSE06 missed the measured gap by 0.3 eV on average, and was up to about 1 eV too narrow in ionic ones."}, "notes": ["The change that spin–orbit coupling makes to the gap is from HSE06 made self-consistent with it.", "Coordinates of k are in the reciprocal axes of the conventional cell."], "caution": "The crystal's structure or ground state is in some doubt; see the notes after the results.", "structure": {"cell": {"a": 4.604, "b": 5.21, "c": 5.836, "alpha": 93.14, "beta": 89.82, "gamma": 99.32}, "sites": [["Hg", "1a", 0, 0, 0], ["P", "1a", 0.9929, 0.4384, 0.6171], ["Br", "1a", 0.4855, 0.9139, 0.1646], ["F", "1a", 0.1324, 0.3696, 0.374], ["F", "1a", 0.1854, 0.7267, 0.631], ["F", "1a", 0.2594, 0.3297, 0.7489], ["F", "1a", 0.7307, 0.541, 0.4962], ["F", "1a", 0.8056, 0.1446, 0.6205], ["F", "1a", 0.8579, 0.4998, 0.872]], "relaxed_in": "r²SCAN+rVV10", "starting_structure": "a calculated one from the Alexandria database"}, "values": {"band_gap_eV": 3.24, "gap_type": "indirect", "valence_top_at": "zone-boundary point k = (0.5, 0, 0)", "conduction_bottom_at": "Γ", "least_direct_gap_eV": 3.5, "least_direct_gap_at": "Γ", "band_gap_with_spin_orbit_eV": 3.21, "least_direct_gap_with_spin_orbit_eV": 3.44}, "ground_state": {"method": "r²SCAN+rVV10", "program": "dft", "energy_above_hull_meV_per_atom": 0, "band_gap_eV": 2.32, "band_gap_with_spin_orbit_eV": 2.3, "magnetic_order": "none"}, "notes_on_the_results": {"notes": ["The remaining notes are on the crystal's structure and ground state.", "The crystal's strongest bonds, judged by their lengths, formed layers before its relaxation, and now form a three-dimensional network."]}, "run_times": {"this_property": ["HSE06 single point with band energies, 2 runs (9 atoms): 12 s (72 k-points, bands at 4 k-points) and 15 s (36 k-points, bands at 1 k-point) on 16 vCPUs.", "HSE06+SOC single point with band energies (9 atoms, 36 k-points, bands at 1 k-point): 95 s on 16 vCPUs (Intel Xeon).", "Together these used 33 vCPU-minutes."]}}